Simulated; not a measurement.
{"material": "I4/mcm Ta₂B(001) on P2₁/m ZrTe₃(001)", "family": "joints between two conductors", "design": {"substrate": "ZrTe3", "film": "Ta2B", "fit": 1}, "method": "One abrupt interface between two stoichiometric slabs in vacuum, at 0 K, with the film strained to the substrate. Indices are on the axes of each space group's standard setting. Each crystal was relaxed beforehand in r²SCAN+rVV10 in VASP. The learned potential PET-MAD ranked its faces and endings, and with D3 chose the arrangement, and but for magnetic metals and some other magnets set the film's thinning and inner displacements and each slab's far face, which DFT holds as they are. r²SCAN+rVV10 in our DFT code (PAW, 480 eV, dipole correction) relaxed up to 6 Å on each side of the interface, and the same atoms of each slab alone, for up to three pairs of endings. The values are those of the pair with the highest work of separation less the cost of its two cuts, which is the potential's less what the bare slabs gain in DFT.", "check_against_measurements": {"summary": "The works were compared with published values for 30 pairs. The 6 pairs of solid elements, whose values rest on estimated surface energies, were 0.27 J/m² off (root mean square), but the 24 of a metal on a carbide, nitride or boride, mostly measured as liquid drops and then raised by 28% (the median by which the solid metals' calculated surface energies exceed their liquids' measured surface tensions), were 1.3 J/m² too high on average, and their differences hardly beat predicting none (1.15 against 1.26 J/m²). The work functions of 41 faces, nearly all of elements, were 0.31 eV off, and 0.11 eV too low on average. Works between other compounds, and the distance, are unchecked. About a fifth of the library was added after this comparison: most of its magnets, ordered alloys and semimetals, every crystal of over 24 atoms, and those with Pr, Nd or a noble gas.", "properties": {"work of separation": {"bar": "missed, with an error in a change of 1.18 J/m², against a bar of 0.45 and 1.44 for predicting no change", "least_change_taken_as_resolved": "1.45 J/m²"}, "contact potential": {"bar": "missed, with an error in a change of 0.41 eV, against a bar of 0.30 and 0.82 for predicting no change", "least_change_taken_as_resolved": "0.45 eV"}}}, "warnings": ["Nothing tests how far the two crystals would react in time, or whether this interface could be grown. Other faces, endings or oxygen contents can give very different values."], "caution": "Some of these results are doubtful; see the notes after them.", "substrate": {"formula": "ZrTe3", "space_group": "P2_1/m", "lattice_lengths_A": [5.916, 3.972, 10.22], "face": "(001)", "cells_in_the_ending": 1, "outer_planes_before_relaxing": "Te₂, Zr at 1.7 Å, Te at 2.9 Å", "on_the_relaxed_bare_face": "each element's outermost atom lies at a depth of 0.0 Å for Te and 1.7 Å for Zr", "bare_work_function_eV": 4.86}, "film": {"formula": "Ta2B", "space_group": "I4/mcm", "lattice_lengths_A": [5.768, 5.768, 4.861], "face": "(001)", "cells_in_the_ending": 1, "outer_planes_before_relaxing": "Ta₄, B₂ at 1.2 Å, Ta₄ at 2.4 Å", "on_the_relaxed_bare_face": "each element's outermost atom lies at a depth of 0.0 Å for Ta and 1.1 Å for B", "note": "The lattice lengths are the unstrained crystal's, and the bare levels the strained film's.", "bare_work_function_eV": 4.88}, "fit": "2 cells of Ta₂B(001) on 3 of ZrTe₃(001), with [010] along [100], in 70.5 Å² and 108 atoms; the film is strained by +3.3% and +2.6% in the plane and −2.2% along its normal", "values": {"work_of_separation_J_per_m2": 2.59, "shortest_distance_across_A": 2.65, "contact_potential_eV": 0.03}, "standard_errors": {}, "definitions": {"work_of_separation_J_per_m2": "The energy to part the interface into two relaxed slabs, with the film still strained.", "shortest_distance_across_A": "The shortest distance between an atom of the substrate and one of the film.", "contact_potential_eV": "The film's work function less the substrate's, on the bare faces that join."}, "search": ["the learned potential PET-MAD, with D3's dispersion, relaxed 30 placings of 3 pairs of endings, and has a work of separation of 2.73 J/m² for this one", "ZrTe₃ ends, before relaxing and in one cell of its face, in Te₂, Zr at 1.7 Å, Te at 2.9 Å", "Ta₂B ends, before relaxing and in one cell of its face, in Ta₄, B₂ at 1.2 Å, Ta₄ at 2.4 Å"], "other_endings": ["in the same DFT with Ta₂B ending in B, Ta₄ at 1.2 Å, B₂ at 2.4 Å (the cut goes through a plane of B₂, and leaves it partly filled, with B), which ranks 1.09 J/m² behind: contact potential +0.29 eV and work of separation 1.55 J/m², with a bare work function of 5.15 eV for Ta₂B and B–Te nearest across (its joined cell's furthest atom, of Te, moved 0.60 Å)"], "bonding": "shortest distance across 2.65 Å (Ta–Te, the film's atom first); contacts within 1.17 times their covalent radii and 0.7 Å of both atoms' shortest: Ta–Te 27.0 per nm² at 2.65–3.35 Å", "structure": {"cell_A": [[0.0, 5.916, 0.0], [-11.915, 0.0, 0.0], [0.0, 0.0, 43.2]], "symbols": "Te Te Zr Te Te Zr Te Te Te Te Zr Te Te Zr Te Te Te Te Zr Te Te Zr Te Te Te Te Zr Te Te Zr Te Te Te Te Zr Te Te Zr Te Te Te Te Zr Te Te Zr Te Te B B Ta Ta Ta Ta B B Ta Ta Ta Ta B B Ta Ta Ta Ta B B Ta Ta Ta Ta B B Ta Ta Ta Ta B B Ta Ta Ta Ta B B Ta Ta Ta Ta B B Ta Ta Ta Ta B B Ta Ta Ta Ta B B Ta Ta Ta Ta", "substrate_atoms": 48, "positions_from_the_learned_potential_A": [[-6.95, 1.0, 6.87], [-6.95, 3.79, 6.92], [-4.96, 2.37, 8.59], [-4.96, 5.34, 9.73], [-6.95, 2.37, 10.79], [-6.95, 5.33, 11.93], [-4.96, 3.91, 13.59], [-4.96, 0.79, 13.66], [-6.95, 2.37, 16.97], [-6.95, 5.16, 17.04], [-4.96, 3.75, 18.7], [-5.02, 0.79, 19.75], [-6.91, 3.83, 20.95], [-6.97, 0.99, 21.83], [-3.57, 4.54, 24.11], [-5.09, 1.61, 23.96], [-2.98, 1.0, 6.87], [-2.98, 3.79, 6.92], [-0.99, 2.37, 8.59], [-0.99, 5.34, 9.73], [-2.98, 2.37, 10.79], [-2.98, 5.33, 11.93], [-0.99, 3.91, 13.59], [-0.99, 0.79, 13.66], [-2.98, 2.37, 16.97], [-2.98, 5.16, 17.04], [-0.99, 3.75, 18.7], [-1.01, 0.75, 19.93], [-2.98, 3.63, 20.86], [-3.18, 0.54, 21.91], [-11.68, 5.07, 24.46], [-1.27, 2.01, 23.59], [-10.92, 1.0, 6.87], [-10.92, 3.79, 6.92], [-8.94, 2.37, 8.59], [-8.94, 5.34, 9.73], [-10.92, 2.37, 10.79], [-10.92, 5.33, 11.93], [-8.94, 3.91, 13.59], [-8.94, 0.79, 13.66], [-10.92, 2.37, 16.97], [-10.92, 5.16, 17.04], [-8.94, 3.75, 18.7], [-9.03, 0.83, 19.85], [-10.88, 3.76, 21.0], [-10.92, 0.76, 22.06], [-7.88, 5.22, 23.92], [-9.11, 2.22, 24.28], [-5.86, 5.12, 36.33], [-8.84, 2.16, 36.33], [-7.82, 4.12, 35.73], [-3.9, 0.21, 35.72], [-6.87, 1.16, 35.72], [-4.84, 3.17, 35.73], [-8.84, 2.16, 34.52], [-5.86, 5.12, 34.51], [-4.87, 1.18, 33.34], [-6.85, 3.15, 33.34], [-3.87, 4.14, 33.34], [-7.85, 0.19, 33.34], [-5.86, 5.12, 32.15], [-8.84, 2.16, 32.14], [-7.86, 4.14, 30.96], [-3.87, 0.19, 30.97], [-6.86, 1.19, 30.97], [-4.88, 3.15, 30.97], [-8.82, 2.15, 29.62], [-5.84, 5.13, 29.84], [-4.86, 1.19, 28.57], [-6.8, 3.18, 28.6], [-3.88, 4.15, 28.56], [-7.78, 0.17, 28.57], [-5.86, 5.16, 27.26], [-8.82, 2.14, 27.61], [-7.84, 4.02, 26.28], [-3.9, 0.26, 26.25], [-6.98, 1.18, 26.12], [-4.89, 3.22, 26.22], [-11.82, 5.12, 36.33], [-2.88, 2.16, 36.33], [-1.86, 4.12, 35.73], [-9.85, 0.21, 35.72], [-0.92, 1.16, 35.72], [-10.8, 3.17, 35.73], [-2.88, 2.16, 34.52], [-11.82, 5.12, 34.51], [-10.83, 1.18, 33.34], [-0.9, 3.15, 33.34], [-9.83, 4.14, 33.34], [-1.89, 0.19, 33.34], [-11.82, 5.12, 32.15], [-2.88, 2.16, 32.14], [-1.89, 4.15, 30.96], [-9.83, 0.18, 30.95], [-0.89, 1.18, 30.96], [-10.83, 3.14, 30.95], [-2.9, 2.17, 29.84], [-11.84, 5.11, 29.61], [-10.83, 1.18, 28.6], [-0.96, 3.12, 28.59], [-9.81, 4.15, 28.61], [-1.94, 0.22, 28.58], [-11.83, 5.11, 27.61], [-2.9, 2.2, 27.26], [-1.79, 4.06, 26.16], [-9.79, 0.22, 26.23], [-0.87, 1.17, 26.25], [-10.81, 3.11, 26.33]], "relaxed_positions_A": [[-6.95, 1.0, 6.87], [-6.95, 3.79, 6.92], [-4.96, 2.37, 8.59], [-4.96, 5.34, 9.73], [-6.95, 2.37, 10.79], [-6.95, 5.33, 11.93], [-4.96, 3.91, 13.59], [-4.96, 0.79, 13.66], [-6.95, 2.37, 16.97], [-6.95, 5.16, 17.04], [-4.96, 3.75, 18.7], [-4.98, 0.79, 19.75], [-6.91, 3.8, 20.94], [-6.91, 0.96, 21.83], [-3.5, 4.6, 24.16], [-5.1, 1.65, 24.0], [-2.98, 1.0, 6.87], [-2.98, 3.79, 6.92], [-0.99, 2.37, 8.59], [-0.99, 5.34, 9.73], [-2.98, 2.37, 10.79], [-2.98, 5.33, 11.93], [-0.99, 3.91, 13.59], [-0.99, 0.79, 13.66], [-2.98, 2.37, 16.97], [-2.98, 5.16, 17.04], [-0.99, 3.75, 18.7], [-1.06, 0.74, 19.85], [-2.98, 3.67, 20.88], [-3.13, 0.58, 21.94], [-11.63, 5.11, 24.48], [-1.26, 2.01, 23.63], [-10.92, 1.0, 6.87], [-10.92, 3.79, 6.92], [-8.94, 2.37, 8.59], [-8.94, 5.34, 9.73], [-10.92, 2.37, 10.79], [-10.92, 5.33, 11.93], [-8.94, 3.91, 13.59], [-8.94, 0.79, 13.66], [-10.92, 2.37, 16.97], [-10.92, 5.16, 17.04], [-8.94, 3.75, 18.7], [-9.03, 0.81, 19.88], [-10.89, 3.74, 20.98], [-11.08, 0.75, 21.99], [-7.73, 5.23, 23.95], [-9.03, 2.24, 24.3], [-5.8, 5.14, 36.4], [-8.78, 2.18, 36.41], [-7.76, 4.13, 35.8], [-3.84, 0.23, 35.8], [-6.81, 1.18, 35.8], [-4.78, 3.19, 35.8], [-8.78, 2.18, 34.59], [-5.8, 5.14, 34.59], [-4.81, 1.2, 33.41], [-6.79, 3.16, 33.41], [-3.81, 4.15, 33.41], [-7.79, 0.2, 33.41], [-5.8, 5.14, 32.22], [-8.78, 2.18, 32.21], [-7.79, 4.16, 31.03], [-3.81, 0.2, 31.03], [-6.78, 1.2, 31.04], [-4.82, 3.16, 31.03], [-8.76, 2.17, 29.72], [-5.78, 5.15, 29.84], [-4.81, 1.22, 28.64], [-6.76, 3.19, 28.65], [-3.82, 4.16, 28.63], [-7.75, 0.19, 28.65], [-5.81, 5.18, 27.34], [-8.76, 2.15, 27.6], [-7.82, 4.06, 26.32], [-3.89, 0.3, 26.29], [-6.92, 1.22, 26.19], [-4.8, 3.27, 26.27], [-11.76, 5.14, 36.4], [-2.82, 2.18, 36.41], [-1.8, 4.13, 35.8], [-9.79, 0.23, 35.8], [-0.86, 1.18, 35.8], [-10.74, 3.19, 35.8], [-2.82, 2.18, 34.59], [-11.76, 5.14, 34.59], [-10.77, 1.2, 33.41], [-0.84, 3.16, 33.41], [-9.77, 4.15, 33.41], [-1.83, 0.2, 33.41], [-11.76, 5.14, 32.22], [-2.82, 2.18, 32.21], [-1.84, 4.17, 31.04], [-9.77, 0.2, 31.03], [-0.83, 1.19, 31.02], [-10.77, 3.16, 31.03], [-2.83, 2.19, 29.86], [-11.78, 5.13, 29.69], [-10.76, 1.19, 28.66], [-0.88, 3.14, 28.65], [-9.76, 4.15, 28.66], [-1.87, 0.24, 28.62], [-11.76, 5.13, 27.63], [-2.83, 2.22, 27.32], [-1.72, 4.08, 26.22], [-9.75, 0.23, 26.27], [-0.77, 1.19, 26.31], [-10.74, 3.13, 26.34]], "largest_force_eV_per_A": 0.03}, "notes_on_the_results": {"warnings": ["The joined cell has rearranged, moving an atom of Te in ZrTe₃ by 1.7 Å, and another search could end elsewhere."]}, "run_times": ["structure search with the learned potential PET-MAD and D3 (108 atoms): 220 s on 16 vCPUs (Intel Xeon).", "r²SCAN+rVV10 relaxation of a slab in our DFT code, 5 runs (48 to 108 atoms): 66 to 647 s each on 16 vCPUs (AMD EPYC, Intel Xeon).", "r²SCAN+rVV10 single point of a slab in our DFT code, 5 runs (48 to 108 atoms): 41 to 570 s each on 16 vCPUs (AMD EPYC, Intel Xeon)."]}